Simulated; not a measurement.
{"formula": "CaCoFeF6", "space_group": "P4_2nm", "property": "magnetic ground state among collinear orders", "method": {"name": "r²SCAN+U (U = 2.3 eV on Co and 2.5 eV on Fe)", "program": "dft", "known_error": "On oxides and halides with a U in our tests, it told rightly whether a magnet has a net moment or is an antiferromagnet in 158 of 184, missed measured ordered moments by 0.3 μB on average, and gave an order to 10 of 11 that really have none. Its competing phases and elements may have used any of our builds. Put on one zero, their energies agreed within 0.13 meV per atom in nine of ten, but about one magnetic run in fifty ended in another state."}, "notes": ["The moments are spins alone, and a site's is that within a sphere whose radius is about 0.4 of its atom's shortest bond.", "In our tests on five chlorides and bromides, the gap in r²SCAN with a U was up to 1.5 eV too narrow. We have tested no fluoride, whose gap may be several eV too narrow."], "caution": "Some of these results are doubtful; see the notes after them.", "structure": {"cell": {"a": 4.874, "c": 9.98}, "sites": [["Ca", "2a", 0, 0, 0], ["Co", "2a", 0, 0, 0.3327], ["Fe", "2a", 0, 0, 0.6671], ["F", "4c", 0.1811, 0.1811, 0.4968], ["F", "4c", 0.2054, 0.2054, 0.1775], ["F", "4c", 0.2071, 0.2071, 0.8261]], "relaxed_in": "r²SCAN+U (U = 2.3 eV on Co and 2.5 eV on Fe)", "starting_structure": "a calculated one from the Alexandria database"}, "values": {"magnetic_order": "ferrimagnetic", "kind_of_order_is_decided_in_this_method": true, "net_moment_μB_per_formula_unit": 1.0, "magnetisation_T": 0.098, "site_moments_μB": {"Co": -2.64, "Fe": 3.48}, "list_of_orders": [{"order": "the ground state's order (spins opposed in all of the Co–Fe pairs at 3.34 Å, all at 3.82 Å and none of the Co–Co pairs at 4.87 Å)", "energy_meV_per_magnetic_atom": -12.8}, {"order": "spins opposed in none of the Co–Fe pairs at 3.34 Å, all at 3.82 Å and none of the Co–Co pairs at 4.87 Å", "energy_meV_per_magnetic_atom": -11.7}, {"order": "spins opposed in all of the Co–Fe pairs at 3.34 Å, half at 3.82 Å and all of the Co–Co pairs at 4.87 Å", "energy_meV_per_magnetic_atom": -9.0}, {"order": "parallel spins", "energy_meV_per_magnetic_atom": 0}]}, "ground_state": {"method": "r²SCAN+U", "program": "dft", "energy_above_hull_meV_per_atom": 41}, "notes_on_the_results": {"notes": ["By their coarse meshes of k-points, the list's energies can be several meV off.", "Spins are opposed in all of the Co–Fe pairs at 3.34 Å and in all at 3.82 Å.", "This is the lowest state found from 16 collinear starts. The list's distances and energies, per Co or Fe atom, are from rougher runs with fewer k-points, on the structure relaxed from parallel spins. With the full k-points, and relaxed only where that promised a gain, this state lies 12.8 meV per Co or Fe atom below parallel spins. Relaxing this order promised next to no gain, so its structure is the one to which the parallel start relaxed. The list leaves out further states, from −8.0 up.", "The electrons with a U may settle in several states, and this is the lowest that a search found in this cell."]}}